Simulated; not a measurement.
{"film": "amorphous Hf₂Si₂O₅N₂", "guest": "Sr", "method": "Plane-wave PAW DFT in our DFT code, at Γ, in fixed periodic cells with one added atom of the guest. Many starts were proposed by a learned potential, and r²SCAN found every structure here, with a cutoff of 330 eV, coarse grids and a held total spin. Energies are single points at those structures, with a free spin and the program's search for lower electronic states, in r²SCAN, r²SCAN+rVV10 and PBEsol at 570 eV, and in HSE06 and DD-PBE0 at 510 eV. (The cutoffs are smooth, and the program's warnings quote their upper ends, 10% higher.) Another method may prefer another site, spin or path than r²SCAN's. DD-PBE0 is PBE0 with 1/ε∞ of exact exchange, here 0.27. A full shell with a wide gap was tested for a magnetic state only in r²SCAN. There is no spin–orbit coupling, and no thermal or zero-point term. A cell's highest filled and lowest empty Kohn–Sham levels are given where they lie at the guest, shifted for its images, which can put them outside the gap.", "cells": "The film is modelled by 6 periodic cells, with no surface, which were chosen from 12 for a low energy, a wide gap and few dangling bonds. First the learned potential PET-MAD-S 1.6 quenched them from the melt at a median rate of about 70 K/ps, with springs to keep hot anions from pairing. r²SCAN, in an earlier build of our DFT code, then aged each by keeping whichever of over 100 local disturbances lowered it, and r²SCAN+rVV10 relaxed it to zero stress. This record uses 2 of them.", "check_against_measurements": "We found no measured energy of solution or charge level to check these against. Ten ions' bonds in silica, two silicate glasses and As₂Se₃ were a mean of 3.7% from those in X-ray absorption, and mostly too long, which missed our mark of 3%. The measured ions have compensating charges nearby, which these lack, and six are in a glass of another composition.", "known_errors": "Cells scatter by a median 0.14 eV, and in 10 trials another seed's first search moved the stablest energy by a mean of 0.15 eV (each about 6% of a typical one), and at worst by 0.65 eV. In cells four times as large, 9 energies at charge +1 moved by a mean of 0.02 eV (about 1%), 16 at +2 by 0.10 eV (2%), and 10 at higher charges by 0.25 eV (5%), and at worst by 0.53 eV. About a tenth of charged sites have a potential that is centred away from the guest, and can be further off. VASP's r²SCAN, at the same structures, differed from 21 energies of solution by a mean of 0.04 eV (1.5%). A search twice as hard found a site over 0.1 eV lower for 16 of 81 charges, and ended that much higher for 3. Real films have rarer and deeper sites, and other defects, than a few small cells do, and their density may differ.", "film_alone": {"atoms_in_a_cell": {"Hf": 20, "N": 20, "O": 50, "Si": 20}, "density_g_per_cm3": 6.31, "r²SCAN_permittivity_at_Γ_as_a_median_of_three_cells": {"static": 11.9, "optical": 3.76}, "gap_at_Γ_eV": {"r²SCAN": 3.48, "r²SCAN+rVV10": 3.44, "PBEsol": 3.03, "HSE06": 4.38, "DD-PBE0": 5.3}}, "definitions": "An energy of solution is that of moving one atom from its own crystal (fcc Sr, relaxed in each semilocal method on a dense mesh), or from the vacuum, to the lowest site found in a cell. Any electrons go to or from the middle of that method's gap. A real contact sets another Fermi level, and each eV higher adds the charge × 1 eV, so a negative energy needn't mean that the metal dissolves. A charge is the whole cell's, and needn't be the guest's oxidation state. Its images are corrected by Kumagai and Oba's scheme. Charges from 0 to +2 were tried. A learned potential relaxed over 100 starts in a cell, in its voids and its bonds, and at each charge r²SCAN relaxed the lowest few and some others. The guest replaces no atom, so a slow reaction with the film could end lower. A charge has values only if r²SCAN leaves no loose electron, hole or spin in the film in at least half of the cells, though the film's own bonds may take up or give a pair of electrons. A level under 0 or over the gap lies in a band. Two of the film's atoms count as bonded up to 0.33 Å over their covalent radii's sum, unless both are Si, Ge, B or P and they share two or more N, O or C neighbours. A bond is listed as broken or made only if their distance also changes by over 0.5 Å, and a metal's contacts with metals, Si or Ge aren't listed.", "stablest_charge_at_mid-gap": {"r²SCAN": "+2", "r²SCAN+rVV10": "+2", "PBEsol": "+2", "HSE06": "+2", "DD-PBE0": "+2"}, "its_mean_energy_of_solution_eV": {"from_its_crystal": {"r²SCAN": -3.25, "r²SCAN+rVV10": -3.6, "PBEsol": -3.24}, "from_the_free_atom": {"r²SCAN": -5.08, "r²SCAN+rVV10": -5.57, "PBEsol": -5.05, "HSE06": -4.79, "DD-PBE0": -4.88}}, "mean_charge_levels_over_the_valence_edge_eV": {"r²SCAN": {"+2/0": 2.54}, "r²SCAN+rVV10": {"+2/0": 2.53}, "PBEsol": {"+2/0": 2.28}, "HSE06": {"+2/0": 3.15}, "DD-PBE0": {"+2/0": 3.63}}, "methods_agree_on": {"the_stablest_charge": true, "the_sign_from_its_crystal": true, "the_sign_from_the_free_atom": true}, "by_charge": {"0": {"mean_from_its_crystal_eV": {"r²SCAN": -1.65, "r²SCAN+rVV10": -1.98, "PBEsol": -1.7}, "mean_from_the_free_atom_eV": {"r²SCAN": -3.48, "r²SCAN+rVV10": -3.95, "PBEsol": -3.52, "HSE06": -2.86, "DD-PBE0": -2.91}, "r²SCAN_lowest_sites": {"cell 1": {"from_its_crystal_eV": -1.68, "film's_bonds_changed": {"broken": {"Hf–O": 4, "Hf–N": 2, "Si–O": 1}, "made": {"Hf–N": 2, "Hf–O": 5}}, "neighbours_Å": "O 2.26, O 2.56, O 2.58, O 2.60, N 2.68, N 2.74, N 2.88, O 3.17", "guest's_Bader_charge_e": 1.6, "cell's_moment_μB": 0}, "cell 2": {"from_its_crystal_eV": -1.62, "film's_bonds_changed": "none", "neighbours_Å": "O 2.57, O 2.60, O 2.60, N 2.78, N 2.79, O 2.85, N 2.94, O 3.15", "guest's_Bader_charge_e": 1.65, "cell's_moment_μB": 0.0, "atoms_within_3.6_Å_of_the_guest_xyz": "O -0.69 2.46 -0.29; O 1.32 -0.54 -2.17; O 2.58 0.32 0.19; N -1.48 -1.17 2.04; N 1.22 1.72 1.83; O -1.72 1.55 1.65; N 1.51 -1.62 1.93; O 0.55 1.91 -2.45; Si 2.82 -1.13 0.96; Si -0.01 -1.40 2.87; Si 2.57 1.84 0.86; N 2.69 -2.13 -0.43; Hf -2.74 2.15 -0.18; Si 0.96 0.63 -3.31; Hf -0.40 3.09 1.76"}}}, "+2": {"mean_from_its_crystal_eV": {"r²SCAN": -3.25, "r²SCAN+rVV10": -3.6, "PBEsol": -3.24}, "mean_from_the_free_atom_eV": {"r²SCAN": -5.08, "r²SCAN+rVV10": -5.57, "PBEsol": -5.05, "HSE06": -4.79, "DD-PBE0": -4.88}, "r²SCAN_lowest_sites": {"cell 1": {"charge_correction_in_that_eV": 0.55, "film's_bonds_changed": {"broken": {"Hf–O": 8, "Hf–N": 2}, "made": {"Hf–O": 6, "Hf–N": 5}}, "neighbours_Å": "O 2.35, O 2.43, N 2.62, O 2.64, O 2.66, O 2.79, O 2.82", "guest's_Bader_charge_e": 1.65, "cell's_moment_μB": 0, "atoms_within_3.6_Å_of_the_guest_xyz": "O -1.92 -0.02 -1.37; O 0.83 -0.53 2.22; N 2.28 -0.25 -1.27; O -0.15 -2.19 -1.47; O -1.52 -1.82 1.22; O -0.08 1.62 -2.28; O 1.72 1.82 1.29; Si 2.08 0.51 2.22; Si -1.66 1.23 -2.35; Hf -0.85 -1.43 3.09; O -1.16 3.11 1.20; Hf 1.94 1.02 -2.83; Si 3.57 0.09 -0.27; O -2.00 0.33 2.95"}, "cell 2": {"from_its_crystal_eV": -3.34, "charge_correction_in_that_eV": 0.8, "film's_bonds_changed": "none", "neighbours_Å": "O 2.59, O 2.60, O 2.62, N 2.79, N 2.80, N 2.93, O 2.93", "guest's_Bader_charge_e": 1.66, "cell's_moment_μB": 0, "atoms_within_3.6_Å_of_the_guest_xyz": "O 1.30 -0.48 -2.19; O -0.70 2.49 -0.29; O 2.58 0.36 0.21; N 1.18 1.75 1.83; N -1.51 -1.13 2.07; N 1.50 -1.57 1.96; O -1.76 1.62 1.69; Si 2.81 -1.09 0.98; Si -0.02 -1.35 2.88; O 0.49 1.99 -2.49; Si 2.55 1.87 0.87; N 2.66 -2.08 -0.43; Hf -2.75 2.14 -0.17; Si 0.92 0.69 -3.32; Si 2.67 -1.37 -1.97"}}}}, "charges_with_no_value": {"+1": "In r²SCAN an electron lies in the film, away from the guest, in most or all of the cells."}, "doubts": ["Some of these results are doubtful; see the notes after them."], "notes_on_the_results": {"doubts": ["At charge 0 in cell 2, in r²SCAN, r²SCAN+rVV10, PBEsol, HSE06 and DD-PBE0, an electron lies in the film, away from the guest."]}, "run_times": ["the guest's starting places, by geometry alone, 2 runs: 12 to 16 s each on 4 vCPUs (AMD EPYC 9755).", "relaxations with a learned potential, and not DFT, 12 runs (111 atoms): 5 to 32 s each on one shared H100.", "relaxations at each charge, in r²SCAN at the searches' cutoff, in our DFT code, 2 runs (111 atoms): 41 to 53 s each on one H100.", "single points in r²SCAN, then r²SCAN+rVV10, then PBEsol, with the search for lower states, in our DFT code, 6 runs (110 to 111 atoms): 100 to 1,291 s each on 8 vCPUs (AMD EPYC, AMD EPYC 9755).", "single points in HSE06, then DD-PBE0, with the search for lower states, in our DFT code, 2 runs (110 atoms): 17 to 23 s each on one H200.", "relaxations at each charge, in r²SCAN at the searches' cutoff, in our DFT code (111 atoms): 98 s on 4 vCPUs (AMD EPYC 9755).", "single points in HSE06, then DD-PBE0, with the search for lower states, in our DFT code, 4 runs (111 atoms): 17 to 46 s each on one H100.", "relaxations of the film with the guest taken out, in r²SCAN at the searches' cutoff, in our DFT code, 2 runs (110 atoms): 325 to 390 s each on 4 vCPUs (AMD EPYC 9755).", "single points in r²SCAN, with the search for lower states, in our DFT code (110 atoms): 132 s on 8 vCPUs (AMD EPYC 9755).", "the free atom in r²SCAN, in our DFT code (1 atoms): 42 s on 8 vCPUs (AMD EPYC).", "the free atom in r²SCAN+rVV10, in our DFT code (1 atoms): 44 s on 8 vCPUs (AMD EPYC).", "the free atom in PBEsol, in our DFT code (1 atoms): 8 s on 8 vCPUs (AMD EPYC).", "the free atom in HSE06, in our DFT code (1 atoms): 36 s on 8 vCPUs (AMD EPYC).", "the free atom in DD-PBE0, in our DFT code (1 atoms): 81 s on 8 vCPUs (Intel Xeon).", "the guest's own crystal, relaxed in r²SCAN, in our DFT code (1 atoms): 41 s on 8 vCPUs (AMD EPYC).", "the guest's own crystal, relaxed in r²SCAN+rVV10, in our DFT code (1 atoms): 44 s on 8 vCPUs (AMD EPYC).", "the guest's own crystal, relaxed in PBEsol, in our DFT code (1 atoms): 12 s on 8 vCPUs (AMD EPYC)."]}